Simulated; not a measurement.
{"fragment": "Ir(CH2CCH2)", "formula": "IrC3H4", "face": "Ir(111)", "about": "Part of a network of reactions for the thermal atomic layer deposition of Ir on itself. The slab was cut from the crystal at rev-vdW-DF2's lattice (a = 3.859 Å), and is 11.1 Å thick, with its lowest 67% of atoms held. In rev-vdW-DF2's tests of this slab with Cl, CO and an adatom, a finer k-mesh than the energies' moved an energy of adsorption by up to 0.02 eV (1.0%), a wider cell (where the site was the same) by 0.05 eV (2.3%), and more held layers by 0.06 eV (2.9%), where the percentages are of those energies' mean size.", "method": "Plane-wave PAW DFT. rev-vdW-DF2 made the structures and vibrations, from starts that learned potentials proposed, and r²SCAN+rVV10, optB88-vdW and RPBE are single points on those structures. optB88-vdW is close kin to rev-vdW-DF2, so their agreement shows little, and RPBE has no dispersion, so it binds large fragments too weakly. A star marks what is adsorbed. Each fragment is alone in its cell on a clean face, where a film that grows is crowded and rough. Energies are electronic, with no zero-point energy unless they say so. The slab is Ir96, with its lowest 64 atoms held, in a cell of 1.03 nm² by 27.5 Å, with a dipole correction. Its k-mesh is 2×2 shifted for structures and 3×3 shifted for energies, which are extrapolated from a Gaussian smearing of 0.2 eV. Each energy had a search for lower electronic states. rev-vdW-DF2's also tested for a magnet, and the other methods have spin only where it found one. Free molecules and solids were relaxed in rev-vdW-DF2 too, in cells and meshes of their own, and each method has one cutoff for them and the slab. Atoms count as bonded within 1.22 times the sum of their covalent radii plus 0.1 Å, and hollows of different stacking aren't told apart. Wavenumbers are with the slab held still, so by the reduced mass the stretch of a bond to one of its atoms is too low, by up to about half where that atom is much the lighter.", "search": "The learned potential PET-MAD relaxed 112 starts, which were made by docking it at random sites. It then tried 64 changes to the lowest. Another learned potential relaxed 144 more starts. DFT relaxed 5 of the proposed structures.", "known_errors": ["Against 9 binding energies of H, O and small molecules on Ru, Rh and Ir, derived from measurements, the mean absolute error was 0.33 eV (29% of the mean size) in rev-vdW-DF2, 0.49 (43%) in r²SCAN+rVV10, 0.33 (29%) in optB88-vdW and 0.29 (25%) in RPBE. In rev-vdW-DF2, all of them were too strong. RPBE's error is mostly that of NH₃ and two alkanes, which it binds too weakly or not at all. In rev-vdW-DF2, 7 differences between them of over 0.2 eV (0.61 on average) were 25% off, and 100% had the right sign. So rev-vdW-DF2 missed our pass mark (0.2 eV and 25%, with differences under 50% off and 85% right in sign). Trends between faces are barely tested. No measured case had a halogen, a precursor or a large ligand, or was on Mo or a compound.", "In all 26 whole reactions that were checked against tabulated enthalpies (of metal halides, carbonyls and RuO₄), all four methods put the way from the gaseous precursor to the film too far uphill, by a mean 1.6 to 1.9 eV a molecule (47% to 57% of the mean size). Their spread doesn't show this error, and how it's shared among the steps is unknown.", "A random 75 early fragments were searched again, about three times as hard and from another seed. In rev-vdW-DF2 that found a state over 0.1 eV lower (3% of a mean formation energy) in 6 of them, by at most 0.8 eV. The larger ones among them had had about 50 to 65 starts on PET-MAD, where later ones have 112."], "first_starts_that_became_something_else_on_PET-MAD": {"Ir(CH2C)(CH2)*": 1}, "formation_energy_eV": {"reaction": "Ir(solid) + 3 CH4(g) → Ir(CH2CCH2)* + 4 H2(g)", "rev-vdW-DF2": 3.74, "r²SCAN+rVV10": 3.99, "optB88-vdW": 3.69, "RPBE": 4.73, "range": "1.04 eV, 26% of their mean size (0.30 eV without RPBE)", "signs": "agree"}, "in_rev-vdW-DF2": {"bonded": "Ir to 3 Ir; C to 1 Ir (×2)", "bonds_to_the_slab_Å": {"Ir1–Ir(s)": [2.44, 2.49, 2.86], "C5–Ir(s)": [2.06], "C6–Ir(s)": [2.14]}, "own_bonds_Å": {"Ir1–C2": 2.11, "C2–H3": 1.1, "C2–H4": 1.1, "Ir1–C5": 2.18, "C2–C5": 1.44, "C5–C6": 1.5, "C6–H7": 1.1, "C6–H8": 1.1}, "bader_charge_e": -0.12, "bader_charges_e": {"Ir1": 0.13, "C2": -0.12, "H3": 0.05, "H4": 0.03, "C5": -0.17, "C6": -0.11, "H7": 0.04, "H8": 0.03}, "work_function_eV": {"clean": 5.75, "with_it": 4.95}, "d_band_centre_of_the_bonded_atoms_when_clean_eV": -2.13, "largest_move_of_a_slab_atom_Å": 0.13, "wavenumbers_cm-1": "54 94 148 175 211 271 371 416 450 567 655 712 867 915 1001 1012 1071 1241 1357 1401 2919 2959 2977 3044", "poses_and_their_eV_above_it_on_the_structures_mesh": [["Ir to 3 Ir; C to 1 Ir (×2)", 0.0], ["Ir to 3 Ir; C to 1 Ir (×2)", 0.05], ["Ir to 2 Ir; C to 1 Ir (×3)", 0.11], ["Ir to 3 Ir; C to 1 Ir; C to 2 Ir", 0.13], ["Ir to 3 Ir; C to 1 Ir (×2)", 0.39]], "structure_Å": "Ir1 0.00 0.00 1.99; C2 -1.37 1.13 3.13; H3 -1.07 2.18 3.11; H4 -1.58 0.73 4.13; C5 -2.10 0.58 2.03; C6 -3.10 -0.53 2.14; H7 -4.02 -0.17 2.64; H8 -2.73 -1.44 2.65; Ir(s) 1.84 -1.07 0.08; Ir(s) 0.48 1.41 0.05; Ir(s) -0.91 -1.15 -0.02; Ir(s) -2.29 1.33 0.13; Ir(s) -3.64 -1.05 0.13"}, "run_times": ["a search for a fragment's poses with the learned potential PET-MAD (104 atoms): 796 s on 16 vCPUs (AMD EPYC).", "relaxations with a learned potential, and not DFT (104 atoms): 22 s on one shared H100.", "rev-vdW-DF2 relaxation of a slab, 6 runs (96 to 104 atoms): 58 to 358 s each on 16 vCPUs (AMD EPYC).", "rev-vdW-DF2 single point on a slab, with a search for lower electronic states, 3 runs (96 to 104 atoms): 30 to 693 s each on 16 vCPUs (AMD EPYC).", "r²SCAN+rVV10 single point on a slab, with a search for lower electronic states, 2 runs (96 to 104 atoms): 206 to 411 s each on 16 vCPUs (AMD EPYC).", "optB88-vdW single point on a slab, with a search for lower electronic states, 2 runs (96 to 104 atoms): 52 to 149 s each on 16 vCPUs (AMD EPYC).", "RPBE single point on a slab, with a search for lower electronic states, 2 runs (96 to 104 atoms): 39 to 83 s each on 16 vCPUs (AMD EPYC).", "rev-vdW-DF2 force constants of an adsorbate by finite differences in the DFT code, 2 runs (104 atoms): 761 to 897 s each on 16 vCPUs (AMD EPYC)."]}